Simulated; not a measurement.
{"formula": "Ca2Y3Mg2", "space_group": "Cmmm", "property": "a calculation that gave no result", "of": {"calculation": "magnetocrystalline anisotropy", "settings": {"functional": "r2SCAN", "self-consistent": false}}, "method": {"name": "magnetocrystalline anisotropy, for the crystal as relaxed in r²SCAN", "program": "dft"}, "caution": "The crystal's structure or ground state is in some doubt; see the notes after the results.", "structure": {"cell": {"a": 3.841, "b": 32.317, "c": 3.721}, "sites": [["Ca", "4i", 0, 0.1987, 0], ["Y", "2c", 0.5, 0, 0.5], ["Y", "4i", 0, 0.0738, 0], ["Mg", "4j", 0, 0.3668, 0.5]], "relaxed_in": "r²SCAN", "starting_structure": "a calculated one from the Alexandria database"}, "ground_state": {"method": "r²SCAN", "program": "dft", "energy_above_hull_meV_per_atom": 78, "magnetic_order": "ferromagnetic", "kind_of_order_is_decided_in_this_method": false}, "notes_on_the_results": {"notes": ["The anisotropy is not settled, since its moments vanish in this functional.", "The remaining notes are on the crystal's structure and ground state.", "The magnetic order is undecided, since the lowest states are too close to rank with confidence. DFT often gives a metal weak moments that the real one lacks, so this one's may not be real."]}, "run_times": {"this_calculation": ["r²SCAN single point with force-theorem magnetic anisotropy, stopped by an error, 3 runs (7 atoms, 180 k-points, spin-polarised): 26 s to 1.7 min each on 16 vCPUs (AMD EPYC), summing to 2.8 min."]}}